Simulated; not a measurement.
{"formula": "Mg5Pt", "space_group": "Pmma", "property": "relaxed structure and formation energy", "method": {"name": "r²SCAN", "program": "our DFT code", "known_error": "On alloys and other crystals with few anions or none in our tests, it missed measured formation enthalpies by 0.05 eV per atom and volumes by 1.5% on average. Its competing phases and elements may have used any of our builds. Put on one zero, their energies agreed within 0.13 meV per atom in nine of ten, but about one magnetic run in fifty ended in another state."}, "notes": ["A learned potential took the relaxation's first steps, and DFT finished it. No distortion of lower symmetry was looked for, except any that an order of spins or orbitals brings, so the crystal may be unstable against one.", "The values with spin–orbit coupling rest on a further run, with no atom moved. All the others leave it out. In our tests on six compounds, our DFT code and VASP differed by 0.01 eV per atom on average in the coupling's effect on the formation energy.", "The hull is built from a list of measured and predicted phases of these elements, in the same method. Most of those were relaxed by a learned potential and then loosely by DFT, which in a few left the potential's cell as it was.", "In our tests the cohesive energies of 22 transition metals missed by 0.4 eV per atom on average, and a compound carries its elements' errors in proportion.", "The states at the Fermi level are averaged over about 0.1 eV.", "A label such as Mg1 counts that element's sites, in the structure's order.", "The formation energy is relative to hcp Mg and fcc Pt."], "structure": {"cell": {"a": 9.119, "b": 3.896, "c": 7.238}, "sites": [["Mg", "2a", 0, 0, 0], ["Mg", "2e", 0.25, 0, 0.4224], ["Mg", "2f", 0.25, 0.5, 0.0703], ["Mg", "4j", 0.0705, 0.5, 0.6889], ["Pt", "2e", 0.25, 0, 0.8048]], "relaxed_in": "r²SCAN", "before_relaxation": {"source": "a calculated one from the Alexandria database", "space_group": "Pmma", "cell": {"a": 9.226, "b": 4.052, "c": 7.044}, "sites": [["Mg", "2a", 0, 0, 0], ["Mg", "2e", 0.25, 0, 0.4188], ["Mg", "2f", 0.25, 0.5, 0.074], ["Mg", "4j", 0.0762, 0.5, 0.6872], ["Pt", "2e", 0.25, 0, 0.8079]]}}, "values": {"formation_energy_eV_per_atom": -0.34, "energy_above_hull_meV_per_atom": 74, "cohesive_energy_eV_per_atom": 2.71, "band_gap_eV": 0.0, "states_at_fermi_level_per_eV_per_atom": 0.45, "unenhanced_sommerfeld_coefficient_mJ_per_K2_per_mol_of_atoms": 1.06, "density_g_per_cm3": 4.09, "volume_Å3_per_atom": 21.43, "magnetic_order": "none", "formation_energy_with_spin_orbit_eV_per_atom": -0.328, "band_gap_with_spin_orbit_eV": 0.0, "states_at_fermi_level_with_spin_orbit_per_eV_per_atom": 0.45, "dimensions_of_bonding": 3, "is_polar": false, "nearest_neighbours_Å": {"Mg–Pt": 2.68}, "neighbours": {"Mg1": "2 Pt at 2.68 Å (180° apart) and 8 Mg (4 at 3.04 and 4 at 3.05 Å)", "Mg2": "1 Pt at 2.77 Å and 6 Mg (4 at 3.19 and 2 at 3.21 Å)", "Mg3": "2 Pt at 2.74 Å (91° apart) and 10 Mg (4 at 3.04, 4 at 3.21 and 2 at 3.40 Å)", "Mg4": "2 Pt at 2.68 Å (93° apart) and 8 Mg at 3.02 to 3.40 Å", "Pt": "9 Mg (6 at 2.68, 2 at 2.74 and 1 at 2.77 Å) [tricapped trigonal prism]"}, "shortest_distances_of_other_pairs_Å": {"Pt–Pt": 3.9}, "lowest_mixture_of_other_formulas": [{"formula": "Mg3Pt", "space_group": "P6_3cm", "share_of_atoms": 0.667, "formation_energy_eV_per_atom": -0.62, "structure_is_from": "the Materials Project"}, {"formula": "Mg", "share_of_atoms": 0.333}], "energy_above_that_mixture_meV_per_atom": 74}, "notes_on_the_results": {"notes": ["Another structure of this formula, one from the Materials Project in space group C2/m, lies 6 meV per atom above the crystal.", "No moments survive from a start with parallel spins."]}, "run_times": {"relaxation_and_ground_state": ["The learned potential PET-MAD, first guess at the structure, which DFT may not use (12 atoms): 21 s on 4 vCPUs (Intel Xeon).", "Our DFT code, r²SCAN single point, 3 runs (12 atoms): from 10 s (126 k-points, light settings) to 18 s (126 k-points, spin-polarised, light settings) on 4 vCPUs (Intel Xeon), summing to 41 s.", "Our DFT code, r²SCAN single point (12 atoms, 360 k-points): 9 s on 16 vCPUs (Intel Xeon).", "Our DFT code, r²SCAN relaxation, 2 runs (12 atoms): 17 s (168 k-points, 8 steps) and 27 s (360 k-points, 9 steps) on 16 vCPUs (Intel Xeon).", "Our DFT code, r²SCAN single point with band energies (12 atoms, 168 k-points, bands at 186 k-points): 11 s on 16 vCPUs (Intel Xeon).", "Our DFT code, r²SCAN single point with density of states (12 atoms, 72 k-points, 576-point k-mesh for the density of states): 13 s on 16 vCPUs (Intel Xeon).", "Our DFT code, r²SCAN+SOC single point with density of states (12 atoms, 72 k-points, 576-point k-mesh for the density of states): 46 s on 16 vCPUs (Intel Xeon).", "Together these used 37 vCPU-minutes."]}}